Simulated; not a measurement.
{"material": "amorphous La₄₄Ti₂₆Ca₂₄W₆", "nominal_atomic_percent": {"Ca": 24.0, "La": 44.0, "Ti": 26.0, "W": 6.0}, "how_its_cells_were_made": "The learned potential PET-MAD-S 1.6 cooled 6 melts of about 100 atoms (starting temperature 1600 to 1900 K) at 18 to 21 K/ps, with its pressure corrected to DFT's, to 45% of their starting temperature, and then to 300 K in a few ps. VASP, in r²SCAN at one k-point, without spin, then relaxed each glass's atoms and volume at 0 K. So fast a quench leaves more disorder than a real glass has, and the composition may really crystallise or unmix.", "caution": "Some of these results are doubtful; see the notes after them.", "cell": "Number 1 of 6. One cell's values scatter about the glass's.", "atoms_in_the_cell": {"Ca": 24, "La": 44, "Ti": 26, "W": 6}, "structure": {"method": "A learned potential's quench, relaxed in r²SCAN by VASP.", "cubic_cell_side_angstrom": 14.797, "positions_angstrom": {"Ca": [[4.38, 10.28, 11.69], [11.79, 5.73, 6.74], [7.95, 10.59, 5.47], [6.77, 12.72, 12.42], [11.51, 10.34, 6.26], [12.16, 1.84, 8.94], [2.17, 2.11, 10.3], [7.47, 1.39, 7.64], [5.54, 0.71, 10.5], [0.13, 7.68, 5.71], [9.32, 13.29, 0.06], [2.88, 13.74, 13.04], [12.7, 13.84, 0.64], [0.55, 10.68, 11.32], [2.94, 12.94, 9.35], [7.61, 1.49, 13.5], [8.24, 1.34, 2.43], [12.85, 12.53, 8.98], [10.63, 2.05, 5.63], [3.65, 5.93, 6.69], [2.3, 8.46, 9.04], [0.37, 5.01, 8.86], [13.53, 11.43, 3.35], [13.17, 8.67, 9.18]], "La": [[9.1, 4.86, 3.74], [5.53, 4.49, 9.64], [11.32, 2.86, 1.06], [13.44, 1.24, 3.41], [3.21, 6.72, 3.08], [0.53, 11.51, 6.58], [14.25, 14.56, 11.62], [4.02, 2.42, 13.53], [5.32, 14.25, 1.15], [9.75, 14.4, 10.82], [9.85, 13.5, 7.42], [1.83, 13.59, 2.42], [4.42, 10.2, 6.36], [2.29, 8.13, 13.93], [6.86, 12.33, 8.63], [9.48, 10.91, 10.39], [6.26, 3.45, 4.89], [12.68, 5.26, 3.05], [9.57, 7.81, 9.14], [9.42, 10.64, 2.3], [11.44, 1.7, 12.78], [14.29, 6.76, 12.21], [11.45, 5.24, 10.4], [0.32, 1.68, 0.14], [6.86, 13.92, 4.95], [7.04, 10.13, 14.65], [0.24, 3.66, 5.58], [6.17, 8.3, 9.14], [14.36, 3.37, 12.35], [10.96, 7.96, 3.4], [3.91, 10.9, 0.82], [8.1, 5.08, 7.55], [12.16, 11.96, 12.46], [3.41, 13.56, 5.78], [6.83, 7.26, 5.08], [0.31, 0.43, 7.55], [10.45, 13.46, 3.97], [14.76, 7.92, 2.0], [3.61, 2.04, 6.83], [2.28, 4.7, 0.28], [3.19, 5.71, 11.62], [2.59, 10.04, 3.73], [8.81, 3.39, 10.42], [0.51, 11.34, 14.73]], "Ti": [[14.0, 5.13, 0.32], [9.85, 6.77, 12.48], [1.72, 1.45, 4.15], [5.95, 9.66, 3.01], [6.5, 4.56, 12.73], [4.41, 1.13, 3.76], [9.8, 8.27, 0.04], [11.72, 8.83, 12.46], [5.32, 7.94, 0.86], [12.35, 7.4, 0.11], [5.55, 7.33, 12.62], [9.91, 5.74, 0.89], [11.87, 10.27, 0.22], [7.93, 7.56, 2.01], [2.85, 2.0, 1.77], [5.09, 5.49, 14.73], [5.29, 3.06, 1.79], [9.24, 4.27, 13.44], [7.55, 6.64, 14.2], [6.09, 5.63, 2.45], [7.95, 8.63, 12.04], [3.37, 3.61, 3.84], [11.76, 5.1, 13.56], [0.73, 3.81, 2.64], [7.51, 4.15, 0.6], [12.83, 13.78, 5.82]], "W": [[0.32, 14.03, 4.94], [7.61, 6.27, 11.1], [7.02, 12.09, 2.47], [4.88, 12.07, 3.6], [13.89, 9.23, 13.87], [9.78, 10.32, 13.3]]}}, "density": {"method": "The volume that VASP's r²SCAN gave after the learned potential's quench.", "known_error": "Against 31 measured amorphous metals it was 3% high on average, and its root-mean-square error in a change was 9%.", "g_per_cm3": 4.83}, "resistivity": {"method": "Calculated by the Kubo–Greenwood formula, in r²SCAN without spin, by our plane-wave PAW DFT code, at 500 eV on a shifted 3×3×3 mesh. The formula's delta function is broadened to a half-width of 0.1 eV at 1/e of its height. The conductivity is averaged over the axes. The structure is VASP's relaxed one, with no thermal motion, so the temperature enters only by the Fermi function. Spin–orbit coupling, localisation beyond the cell, and a real sample's impurities, voids and surfaces are left out.", "known_error": "It narrowly missed our bar on 93 measured amorphous metals with under 40% of Mn, Fe and Co. It was about 10% low on average, and the root-mean-square error of the logarithm was 26% (32% among films), against 53% for one constant. By a split made afterwards, the 71 that are based on transition metals give 21% against 28%, with 83% of clearly different pairs in the right order, where our bar is 85%. All ten that measure over 300 µΩ cm came out at 0.4 to 0.7 of that. Only one of the 93 held nitrogen, and none was a boride or phosphide of an early transition metal.", "at_300_k_microohm_cm": 183.0, "at_other_broadenings_microohm_cm": {"0.05 eV": 183.0, "0.2 eV": 178.0, "0.4 eV": 172.0}, "notes_on_the_results": {"cautions": ["Among the checked alloys that were calculated at 100 to 200 µΩ cm, one constant did as well as this method (22%), so a small difference from another such alloy may not be real."]}}, "density_of_states": {"method": "Our sums over the same levels, in r²SCAN without spin, by our plane-wave PAW DFT code, each broadened by exp(−x²/s²) with s = 0.15 eV, and counting both spins.", "known_error": "It wasn't checked against measurements. A measured Sommerfeld coefficient is larger than the bare one, by the electrons' coupling to vibrations and spins.", "at_the_fermi_level_per_ev_and_atom": 1.3}, "notes_on_the_results": {"caution": ["Some or all of this alloy's cells have partly unmixed, into domains about as wide as a cell. So the values can depend on the cell's size, and needn't be a uniform glass's."]}, "run_times": ["r²SCAN ground state and Kubo–Greenwood sums in our DFT code (100 atoms): 456 s on 60 vCPUs (Intel Xeon)."]}